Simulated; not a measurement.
{"formula": "LaB6", "space_group": "Pm-3m", "property": "the elastic constants, and the bulk, shear and Young's moduli, in a hybrid", "method": {"name": "small strains in a hybrid, starting from the crystal as relaxed in B3LYP", "program": "dft", "run_in": "B3LYP", "as_run": ["The DFT code strained the relaxed crystal in B3LYP. Its stresses are corrected for a coarse k-mesh by runs of r²SCAN. r²SCAN has next to no gap there, so that correction is rough. With unscreened exchange a metal's shear constants may be further off."], "in_general": "The crystal is strained slightly along each independent direction, in the hybrid that relaxed it and its own magnetic order. Each cell's atoms are relaxed on a coarse k-mesh, and r²SCAN's change of stress on a fine one corrects for that, except in a magnetic or correlated insulator, or where a strain nearly closes r²SCAN's gap. The moduli are Hill's means at 0 K. The DFT code relaxes the crystal and each strained cell's atoms, and gives the stresses. Our own scripts combine them and fit the constants."}, "caution": "Some of these results are doubtful; see the notes after them.", "values": {"bulk_modulus_in_GPa": 175, "shear_modulus_in_GPa": 128, "Young's_modulus_in_GPa": 309}, "structure": {"cell": {"a": 4.164}, "sites": [["La", "1a", 0, 0, 0], ["B", "6f", 0.2008, 0.5, 0.5]], "relaxed_in": "B3LYP", "starting_structure": "a measured one from the Crystallography Open Database"}, "notes_on_the_results": {"notes": ["The DFT code strained the relaxed crystal in B3LYP. Its stresses are corrected for a coarse k-mesh by runs of r²SCAN. r²SCAN has next to no gap there, so that correction is rough. With unscreened exchange a metal's shear constants may be further off.", "Elastic constants in GPa (atoms relaxed under strains of about 2%): C₁₁ = 470, C₁₂ = 27.9, C₄₄ = 87.6.", "A polycrystal, by Hill's mean: bulk modulus 175 GPa, shear modulus 128 GPa, Young's modulus 309 GPa, Poisson's ratio 0.21.", "With 500 k-points on the coarse mesh in place of 256, the bulk and shear moduli are 175 and 131 GPa, and single strains' stiffnesses move by up to 4%.", "Held at the hybrid's lattice and not its own, and with its atoms relaxed, r²SCAN gives a bulk modulus of 175 GPa and a shear modulus of 137 GPa."], "on_the_method": {"caveats": ["With 500 k-points on the coarse mesh in place of 256, the bulk and shear moduli are 175 and 131 GPa, and single strains' stiffnesses move by up to 4%."]}}, "run_times": {"this_calculation": ["r²SCAN relaxation in a fixed cell for the elastic constants, 3 runs (7 atoms, 16×16×16 k-mesh): from 8 s (3 steps) to 23 s (5 steps) on 16 vCPUs, summing to 49 s.", "B3LYP relaxation in a fixed cell for the elastic constants, 2 runs (7 atoms, 256 k-points): 44 s (3 steps) and 81 s (5 steps) on 16 vCPUs.", "r²SCAN single point for the elastic constants, 4 runs (7 atoms): from 3 s (256 k-points) to 5 s (500 k-points) on 4 vCPUs, summing to 18 s.", "r²SCAN single point for the elastic constants, 2 runs (7 atoms, 16×16×16 k-mesh): 5 to 9 s each on 16 vCPUs.", "B3LYP single point for the elastic constants, 2 runs (7 atoms, 500 k-points): 54 to 58 s each on 16 vCPUs.", "Together these used 81 vCPU-minutes."]}}